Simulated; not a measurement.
{"formula": "Rb2Ag2USe4", "space_group": "C2/m", "property": "altermagnetism and spin splitting", "method": {"name": "r²SCAN+rVV10", "program": "dft", "known_error": "Its classing of a given order agreed with a second analysis for all 137 antiferromagnets in our tests, so it is as sure as the calculated order and structure."}, "notes": ["The values leave out spin–orbit coupling.", "The remaining notes are on the crystal's structure and ground state.", "A partly filled 5f shell has several states in r²SCAN, and a calculation can end in one that is up to 0.1 eV per atom above the lowest, with another gap and another ranking of the magnetic orders.", "The moments on uranium are the spins alone, without the orbital moment, which opposes the spin and is usually as large or larger. The real moments on uranium, and their order, may be quite different, or they may vanish.", "r²SCAN puts the filled 5f levels of uranium too high and the empty ones too low, so the real gap may be much wider than r²SCAN's.", "r²SCAN+rVV10 can choose the wrong magnetic order, or give one to a crystal that really has none."], "values": {"is_altermagnet": false, "largest_spin_moment_within_a_sphere_μB": 2.04}, "structure": {"cell": {"a": 15.422, "b": 4.264, "c": 8.097, "beta": 109.81}, "sites": [["Rb", "4i", 0.1341, 0, 0.5705], ["Ag", "4i", 0.3177, 0, 0.0165], ["U", "2a", 0, 0, 0], ["Se", "4i", 0.1923, 0, 0.1928], ["Se", "4i", 0.4889, 0, 0.2348]], "relaxed_in": "r²SCAN+rVV10", "starting_structure": "a calculated one from the Alexandria database"}, "ground_state": {"method": "r²SCAN+rVV10", "program": "dft", "energy_above_hull_meV_per_atom": 0, "magnetic_order": "antiferromagnetic"}, "notes_on_the_results": {"notes": ["In the calculated order, spins are parallel out to 4.26 Å, and opposed in all of the U–U pairs at 8.00 Å and in all at 8.10 Å. The real crystal's pattern can be another.", "It isn't an altermagnet, since a translation takes one spin's atoms to the other's, which makes the two spins' bands the same at every k-point. None of the orders that were searched is one."]}}